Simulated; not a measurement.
{"formula": "SrSc2Te4", "space_group": "Cmcm", "property": "effective masses", "method": {"name": "r²SCAN+rVV10 without spin–orbit coupling or phonons, as the bare bands' conductivity masses, averaged over each edge's carriers at 300 K", "program": "The DFT code and BoltzTraP2 26.3.1", "known_error": "In our tests against HSE06 with spin–orbit coupling, r²SCAN's mean masses were 8% off for the electrons of 12 semiconductors and 13% off for the holes of nine, which were mostly too light."}, "notes": ["A carrier's mass is the harmonic mean over directions.", "The distance to the next band is the least at one k-point, among the states within 0.1 eV of the edge.", "Spin–orbit coupling on its heavy atoms can change the masses markedly.", "Coordinates of k are in the reciprocal axes of the conventional cell.", "The remaining notes are on the crystal's structure and ground state.", "With spin–orbit coupling a gap in r²SCAN+rVV10 is usually too narrow, so it needn't be nearer the real one than the gap without."], "caution": "The crystal's structure or ground state is in some doubt; see the notes after the results.", "values": {"electron_mass_mₑ": 0.54, "electron_masses_by_direction_mₑ": {"along a": 0.29, "along b": 0.82, "along c": 1.1}, "electron_density_of_states_mass_mₑ": 0.63, "effective_density_of_conduction_states_at_300_K_per_cm3": 1.2e+19, "conduction_bottom_at": "zone-boundary point k = (0, 1, 0)", "distance_to_the_next_conduction_band_eV": 0.11, "hole_mass_mₑ": 0.49, "hole_masses_by_direction_mₑ": {"along c": 0.28, "along b": 0.65, "along a": 1.0}, "hole_density_of_states_mass_mₑ": 0.51, "effective_density_of_valence_states_at_300_K_per_cm3": 9.1e+18, "valence_top_at": "Γ", "distance_to_the_next_valence_band_eV": 0.04}, "structure": {"cell": {"a": 4.253, "b": 13.859, "c": 14.584}, "sites": [["Sr", "4c", 0, 0.1129, 0.25], ["Sc", "8f", 0, 0.366, 0.067], ["Te", "4a", 0, 0, 0], ["Te", "4c", 0, 0.4365, 0.25], ["Te", "8f", 0, 0.2699, 0.6117]], "relaxed_in": "r²SCAN+rVV10", "starting_structure": "a calculated one from the Alexandria database"}, "ground_state": {"method": "r²SCAN+rVV10", "program": "dft", "energy_above_hull_meV_per_atom": 33, "magnetic_order": "none"}, "notes_on_the_results": {"notes": ["The remaining notes are on the crystal's structure and ground state.", "The crystal lies 33 meV per atom above another structure of this formula, one from the Materials Project in space group Pnma.", "In r²SCAN+rVV10, a gap as narrow as this crystal's is often half the real one, or less."]}, "run_times": {"this_property": ["r²SCAN+rVV10 single point with band energies, 6 runs (14 atoms, 80 k-points): from 13 s (bands at 40 k-points) to 35 s (bands at 246 k-points) on 16 vCPUs (AMD EPYC), summing to 2.5 min.", "BoltzTraP2, band interpolation and Boltzmann transport (14 atoms, 6 bands, 451 irreducible k-points): 13 s on 4 vCPUs (AMD EPYC).", "Together these used 40 vCPU-minutes."]}}